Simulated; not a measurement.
{"formula": "Ca2Ir3AgGe4", "space_group": "P-4m2", "property": "plasma frequency and Fermi velocity", "method": {"name": "r²SCAN", "program": "The DFT code and BoltzTraP2 26.3.1", "known_error": "In our tests on 28 metals, its plasma frequencies missed the measured ones by 13% in the median and were mostly too high, most of all in the magnets Fe and FeSn, at 1.7 and 2.6 times the measured."}, "notes": ["BoltzTraP2 interpolated the bands from 680 irreducible k-points. The sums over the Fermi surface are at 300 K, without spin–orbit coupling. The plasma frequency is Drude's, unscreened. All electrons are taken to have one mean free path λ, which isn't calculated. Correlations that make electrons heavier are left out."], "structure": {"cell": {"a": 4.269, "c": 10.184}, "sites": [["Ca", "2g", 0, 0.5, 0.2578], ["Ir", "1a", 0, 0, 0], ["Ir", "2g", 0, 0.5, 0.6249], ["Ag", "1b", 0.5, 0.5, 0], ["Ge", "1c", 0.5, 0.5, 0.5], ["Ge", "1d", 0, 0, 0.5], ["Ge", "2g", 0, 0.5, 0.8626]], "relaxed_in": "r²SCAN", "starting_structure": "a calculated one from the Alexandria database"}, "values": {"plasma_frequency_eV": 4.08, "rms_fermi_velocity_1e5_m_per_s": 4.68, "resistivity_times_mean_free_path_1e-16_ohm_m2": 14.5, "lowest_plasma_frequency_eV": 3.02, "highest_plasma_frequency_eV": 4.51, "resistivity_times_mean_free_path_along_best_axis_1e-16_ohm_m2": 12.0, "resistivity_times_mean_free_path_along_worst_axis_1e-16_ohm_m2": 24.5}, "ground_state": {"method": "r²SCAN", "program": "dft", "energy_above_hull_meV_per_atom": 100, "magnetic_order": "none"}, "notes_on_the_results": {"notes": ["The plasma frequency is 4.51 eV in the ab plane and 3.02 along c, with a root mean square of 4.08. On their own k-mesh, these sums have 0.54 states per eV and atom at the Fermi level.", "The resistivity times λ is 12.0 × 10⁻¹⁶ Ω m² in the ab plane and 24.5 along c, with a harmonic mean of 14.5."]}, "run_times": {"this_property": ["r²SCAN single point with band energies (10 atoms, 256 k-points, bands at 50 k-points): 44 s on 4 vCPUs (Intel Xeon).", "r²SCAN single point with band energies, 6 runs (10 atoms, 256 k-points): from 10 s (bands at 126 k-points) to 70 s (bands at 680 k-points) on 16 vCPUs, summing to 4.4 min.", "BoltzTraP2, band interpolation and Boltzmann transport, 4 runs (10 atoms, 8 bands): from 3 s (50 irreducible k-points) to 10 s (680 irreducible k-points) on 4 vCPUs (Intel Xeon), summing to 21 s.", "Together these used 75 vCPU-minutes."]}}